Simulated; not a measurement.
{"formula": "Hf3Zr3MnSn2", "space_group": "P-62m", "property": "orbital make-up of the electronic states", "method": {"name": "r²SCAN, with Löwdin's projections of the states", "program": "our DFT code", "known_error": "In our tests on 61 crystals, our DFT code and VASP agreed within 0.05 eV on a centre and 1 point on a share nine times in ten, but another choice of orbitals often changes a share by 10 to 60% of itself, and typically moves a centre by 0.1 eV, or by 0.3 for an early metal's d and 0.7 for a metal's p."}, "notes": ["Our DFT code projects the states on free atoms' orbitals, made orthogonal by Löwdin's method, and our own script averages over energy, so counts and shares are approximate.", "A shell's centre is the mean energy of the middle 80% of its filled states, over all its element's atoms, and its marks are the means around their 10% and 90% points. Its count includes its share of the bonds, so a formally empty shell has one too.", "Energies are from the Fermi level, and states are counted down to −12 eV, or −17 for Hf 5d, Zr 4d, Sn 5s and Sn 5p. A shell may have gaps between its marks, so its centre is a mean and needn't be a level. Weight in a distant band can pull a mark far out, and the centre too.", "Densities of states are of both spins, and are converged to about 5%, except beside narrow peaks and in dips. Those at the Fermi level are averaged over about 0.1 eV, so beside a steep edge they take in its tail.", "The rest of the states lies in shells that aren't named, such as most elements' outer s, or in no orbital, as between the atoms. Most metals' empty p shells aren't projected on, so their neighbours' counts and shares take in part of that weight.", "These states are calculated without spin–orbit coupling, which would split Hf 5d and Sn 5p.", "The remaining notes are on the crystal's structure and ground state.", "r²SCAN can give a metal moments that are too large, or that the real one lacks, and can choose the wrong order."], "caution": "The crystal's structure or ground state is in some doubt; see the notes after the results.", "structure": {"cell": {"a": 7.899, "c": 3.565}, "sites": [["Hf", "3f", 0.3894, 0, 0], ["Zr", "3g", 0.7533, 0, 0.5], ["Mn", "1a", 0, 0, 0], ["Sn", "2d", "1/3", "2/3", 0.5]], "relaxed_in": "r²SCAN", "starting_structure": "a calculated one from the Open Quantum Materials Database"}, "values": {"filled_shells": {"Hf 5d": {"electrons_per_atom": 3.0, "centre_eV": -1.57, "lower_mark_eV": -4.6, "upper_mark_eV": -0.3}, "Zr 4d": {"electrons_per_atom": 3.1, "centre_eV": -1.6, "lower_mark_eV": -3.6, "upper_mark_eV": -0.3}, "Mn 3d": {"electrons_per_atom": 5.8, "centre_eV": -2.29, "lower_mark_eV": -3.1, "upper_mark_eV": -0.7}, "Sn 5s": {"electrons_per_atom": 1.3, "centre_eV": -7.95, "lower_mark_eV": -9.1, "upper_mark_eV": -4.6}, "Sn 5p": {"electrons_per_atom": 3.0, "centre_eV": -2.82, "lower_mark_eV": -4.9, "upper_mark_eV": -1.0}}, "states_at_the_fermi_level_per_eV_per_atom": 0.8, "mean_states_per_eV_per_atom_in_ranges_from_the_fermi_level": {"−1.5 to 0 eV": 1.06, "−0.3 to 0 eV": 0.93, "0 to 0.3 eV": 0.72, "0 to 1.5 eV": 0.74}, "shares_at_the_fermi_level_percent": {"Hf 5d": 41, "Zr 4d": 35, "Mn 3d": 9, "Sn 5p": 6, "the rest": 9}, "states_at_the_fermi_level_per_eV_per_atom_of_its_element": {"Hf 5d": 0.99, "Zr 4d": 0.84, "Mn 3d": 0.63, "Sn 5s": 0.01, "Sn 5p": 0.21}}, "ground_state": {"method": "r²SCAN", "program": "our DFT code", "energy_above_hull_meV_per_atom": 95, "magnetic_order": "antiferromagnetic"}, "notes_on_the_results": {"notes": ["Within 1.5 eV of the Fermi level the density of states, per eV and atom and averaged over about 0.1 eV, is highest (1.38) at −0.70 eV. It stays above half of that from −1.58 to +1.03 eV, which reaches beyond those 1.5 eV. Within 1.5 eV of the Fermi level it is lowest (0.69) at +1.10 eV.", "The remaining notes are on the crystal's structure and ground state.", "In its magnetic order, a distortion shifts atoms by up to 0.02 Å, which is averaged out in the structure that is given."]}, "run_times": {"this_property": ["Our DFT code, r²SCAN single point with density of states (18 atoms, 150 k-points, 810-point k-mesh for the density of states, spin-polarised): 5.5 min on 16 vCPUs (Intel Xeon)."]}}